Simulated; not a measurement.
{"formula": "ScTe", "space_group": "P6_3/mmc", "property": "Bader charges", "method": {"name": "r²SCAN, with Bader's analysis of the density", "program": "our DFT code", "known_error": "In our tests on over 100 crystals, our DFT code's and VASP's mean charges of an element differed by 0.01 e in the median, and by about 0.3 e at most, in perchlorates, where our DFT code's match a calculation with all the electrons."}, "notes": ["Sites are numbered by element in the order of the structure's list, and are given only where an element's atoms differ by 0.05 e or more.", "A Bader charge is not an oxidation state: in a salt it's usually smaller, and in an alloy it also counts how the atoms share the space.", "Our own script averages the atoms' charges, and gives any maximum of the density on a bond between two like atoms of a non-metal or metalloid to those atoms.", "Electrons between the atoms, as in an electride, count as an atom's unless the density has a maximum there.", "The values leave out spin–orbit coupling.", "The remaining notes are on the crystal's structure and ground state.", "A real form can lie above another if it is made at high pressure or temperature. DFT can also misrank two forms, as r²SCAN puts rutile above anatase, and hcp Co above bcc."], "structure": {"cell": {"a": 4.133, "c": 13.736}, "sites": [["Sc", "4f", "1/3", "2/3", 0.6192], ["Te", "2a", 0, 0, 0], ["Te", "2c", "1/3", "2/3", 0.25]], "relaxed_in": "r²SCAN", "starting_structure": "a measured one from the Crystallography Open Database"}, "values": {"mean_charges_e": {"Sc": 1.5, "Te": -1.5}, "charges_of_unlike_sites_e": {"Te1": -1.57, "Te2": -1.43}, "mean_basin_volumes_Å3": {"Sc": 12.6, "Te": 38.2}}, "ground_state": {"method": "r²SCAN", "program": "our DFT code", "energy_above_hull_meV_per_atom": 19, "magnetic_order": "none"}, "notes_on_the_results": {"notes": ["The remaining notes are on the crystal's structure and ground state.", "The crystal lies 19 meV per atom above another structure of this formula, one from the Materials Project in space group P6_3/mmc too but with its atoms arranged differently."]}, "run_times": {"this_property": ["Our DFT code, r²SCAN single point with Bader charges (8 atoms, 576 k-points): 10 s on 4 vCPUs (AMD EPYC)."]}}